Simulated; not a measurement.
{"formula": "CoMnO4", "space_group": "P-1", "property": "magnetic ground state among collinear orders", "method": {"name": "r²SCAN+U (U = 2.3 eV on Co and 1.7 eV on Mn)", "program": "dft", "known_error": "On oxides and halides with a U in our tests, it told rightly whether a magnet has a net moment or is an antiferromagnet in 158 of 184, missed measured ordered moments by 0.3 μB on average, and gave an order to 10 of 11 that really have none. Its competing phases and elements may have used any of our builds. Put on one zero, their energies agreed within 0.13 meV per atom in nine of ten, but about one magnetic run in fifty ended in another state."}, "notes": ["The moments are spins alone, and a site's is that within a sphere whose radius is about 0.4 of its atom's shortest bond.", "A label such as O2 counts that element's sites, in the structure's order.", "In our tests on oxides, the gap in r²SCAN with a U missed measured ones by 0.5 eV on average, and was about as often too wide as too narrow.", "With a U, an order of the d orbitals can distort a crystal far more than it really does."], "caution": "Some of these results are doubtful; see the notes after them.", "values": {"magnetic_order": "antiferromagnetic", "kind_of_order_is_decided_in_this_method": true, "net_moment_μB_per_formula_unit": 0.0, "site_moments_μB": {"Co": [0.72, -0.72], "Mn": [2.5, -2.5], "O2": [0.14, -0.14]}, "list_of_orders": [{"order": "spins opposed in none of the Co–Co pairs at 2.88 Å, none of the Mn–Mn pairs at 2.88 Å, half of the Co–Mn pairs at 3.38 Å and all of the Co–Co pairs at 4.32 Å", "energy_meV_per_magnetic_atom": -47}, {"order": "Co opposed to Mn (spins opposed in none of the Co–Co pairs at 2.88 Å, none of the Mn–Mn pairs at 2.88 Å, all of the Co–Mn pairs at 3.38 Å and none of the Co–Co pairs at 4.32 Å)", "energy_meV_per_magnetic_atom": -39}, {"order": "the ground state's order (spins opposed in all of the Co–Co pairs at 2.88 Å, all of the Mn–Mn pairs at 2.88 Å, half of the Co–Mn pairs at 3.38 Å and half of the Co–Co pairs at 4.32 Å)", "energy_meV_per_magnetic_atom": -37}, {"order": "parallel spins", "energy_meV_per_magnetic_atom": 0}]}, "structure": {"cell": {"a": 2.861, "b": 4.279, "c": 4.375, "alpha": 89.84, "beta": 89.17, "gamma": 89.18}, "sites": [["Co", "1a", 0, 0, 0], ["Mn", "1h", 0.5, 0.5, 0.5], ["O", "2i", 0.0005, 0.2922, 0.6867], ["O", "2i", 0.4928, 0.797, 0.8189]], "relaxed_in": "r²SCAN+U (U = 2.3 eV on Co and 1.7 eV on Mn)", "starting_structure": "a calculated one from the Materials Project"}, "ground_state": {"method": "r²SCAN+U", "program": "dft", "energy_above_hull_meV_per_atom": 96}, "notes_on_the_results": {"notes": ["By their coarse meshes of k-points, the list's energies can be several meV off.", "The crystal's relaxation began in space group Imma with 12 atoms in the primitive cell, and didn't keep that symmetry.", "Spins are opposed in all of the Co–Co pairs at 2.86 Å and in all of the Mn–Mn pairs at 2.86 Å. The spins form alternating (1 0 −1) layers, 2.4 Å apart.", "This is the lowest state found from 19 collinear starts. The list's distances and energies, per Co or Mn atom, are from rougher runs with fewer k-points, on the structure to which parallel spins first relaxed. With the two compared states relaxed and with the full k-points, this state lies 42 meV per Co or Mn atom below parallel spins. The order that is lowest in the list ends 3.8 meV per Co or Mn atom above this one. It seems to lack the change of structure that this one has. So that difference may be no coupling of the spins, and the pattern of the opposed spins is in doubt. The list leaves out further states, from −31 up. In the list, the states at −47, −39 and 0 are metals.", "Parallel spins gain 10.9 meV per Co or Mn atom by a distortion that changes the crystal's symmetry, to which an opposed order led, and the comparison allows for that.", "The electrons with a U may settle in several states, and this is the lowest that a search found in this cell. The orbitals with a U have less symmetry than the starting structure, and the atoms were free to follow."]}}